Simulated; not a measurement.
{"material": "amorphous W₈₀Cu₁₅P₅", "nominal_atomic_percent": {"Cu": 15.0, "P": 5.0, "W": 80.0}, "how_its_cells_were_made": "The learned potential PET-MAD-S 1.6 cooled 6 melts of about 100 atoms (starting temperature 3200 to 3700 K) at 35 to 40 K/ps, with its pressure corrected to DFT's, to 45% of their starting temperature, and then to 300 K in a few ps. VASP, in r²SCAN at one k-point, without spin, then relaxed each glass's atoms and volume at 0 K. So fast a quench leaves more disorder than a real glass has, and the composition may really crystallise or unmix.", "cell": "Number 3 of 6. One cell's values scatter about the glass's.", "atoms_in_the_cell": {"Cu": 15, "P": 5, "W": 80}, "structure": {"method": "A learned potential's quench, relaxed in r²SCAN by VASP.", "cubic_cell_side_angstrom": 11.57, "positions_angstrom": {"Cu": [[11.11, 3.31, 6.24], [1.34, 3.61, 7.93], [10.91, 2.86, 8.96], [5.17, 11.36, 9.35], [5.09, 5.24, 9.36], [4.65, 5.74, 4.37], [0.63, 7.48, 9.39], [11.23, 6.05, 2.21], [9.09, 5.82, 3.35], [4.45, 0.67, 2.97], [3.42, 7.4, 1.01], [3.9, 3.46, 7.75], [9.74, 0.85, 9.47], [3.21, 10.49, 10.27], [4.38, 10.01, 2.23]], "P": [[3.18, 7.34, 4.74], [2.63, 1.12, 11.03], [8.89, 1.93, 4.9], [6.93, 10.61, 11.08], [6.04, 10.5, 6.94]], "W": [[11.09, 0.93, 5.07], [9.18, 11.5, 3.14], [4.71, 0.29, 0.34], [2.34, 5.55, 2.89], [8.34, 9.29, 1.15], [2.84, 1.03, 8.45], [10.99, 10.06, 1.04], [5.1, 9.18, 11.57], [10.27, 7.46, 0.05], [9.95, 3.25, 3.16], [6.85, 1.45, 10.62], [11.11, 5.11, 10.04], [6.82, 3.72, 8.32], [11.26, 8.57, 7.21], [3.35, 7.82, 9.79], [9.32, 4.71, 0.89], [8.03, 11.41, 5.82], [2.13, 0.85, 3.75], [1.27, 9.98, 8.74], [9.69, 7.15, 8.73], [5.52, 2.5, 1.53], [1.14, 8.17, 2.11], [3.11, 9.78, 4.39], [6.77, 11.47, 1.94], [5.68, 6.79, 11.27], [6.61, 4.22, 11.54], [7.71, 10.91, 8.76], [0.37, 1.13, 7.68], [2.87, 2.51, 1.54], [7.16, 6.4, 7.69], [4.91, 5.24, 1.91], [10.14, 8.24, 2.95], [2.44, 5.5, 9.02], [5.27, 8.28, 5.76], [6.57, 1.81, 4.11], [10.67, 2.46, 11.55], [7.0, 4.33, 3.07], [1.28, 6.25, 0.05], [4.52, 2.55, 10.19], [5.6, 8.52, 8.43], [5.84, 10.6, 4.48], [5.55, 7.87, 2.71], [4.21, 0.84, 5.64], [6.02, 1.42, 7.55], [8.17, 5.76, 10.23], [5.75, 3.82, 5.84], [0.48, 0.26, 10.58], [9.49, 4.69, 7.8], [0.73, 3.98, 1.28], [2.41, 7.82, 7.18], [10.12, 10.94, 7.47], [1.55, 3.19, 10.49], [1.45, 10.86, 6.17], [7.56, 6.76, 1.52], [1.04, 3.21, 3.81], [1.4, 9.0, 11.27], [3.53, 4.84, 11.39], [2.41, 5.04, 5.8], [7.66, 8.43, 10.23], [7.01, 6.47, 4.99], [8.21, 2.28, 1.46], [10.12, 9.71, 5.1], [9.15, 0.12, 0.15], [4.6, 6.01, 7.01], [0.32, 5.96, 7.25], [3.96, 3.21, 3.88], [2.18, 11.03, 1.34], [2.13, 2.29, 5.98], [8.44, 4.27, 5.47], [0.79, 7.79, 4.82], [8.24, 8.89, 7.13], [8.83, 2.01, 7.32], [10.28, 9.59, 9.86], [0.47, 10.32, 3.51], [8.68, 3.17, 10.08], [11.24, 5.36, 4.69], [11.38, 1.03, 2.04], [9.53, 7.01, 5.76], [3.65, 10.23, 7.48], [7.72, 8.9, 3.93]]}}, "density": {"method": "The volume that VASP's r²SCAN gave after the learned potential's quench.", "known_error": "Against 31 measured amorphous metals it was 3% high on average, and its root-mean-square error in a change was 9%.", "g_per_cm3": 17.0}, "resistivity": {"method": "Calculated by the Kubo–Greenwood formula, in r²SCAN without spin, by our plane-wave PAW DFT code, at 500 eV on a shifted 3×3×3 mesh. The formula's delta function is broadened to a half-width of 0.1 eV at 1/e of its height. The conductivity is averaged over the axes. The structure is VASP's relaxed one, with no thermal motion, so the temperature enters only by the Fermi function. Spin–orbit coupling, localisation beyond the cell, and a real sample's impurities, voids and surfaces are left out.", "known_error": "It narrowly missed our bar on 93 measured amorphous metals with under 40% of Mn, Fe and Co. It was about 10% low on average, and the root-mean-square error of the logarithm was 26% (32% among films), against 53% for one constant. By a split made afterwards, the 71 that are based on transition metals give 21% against 28%, with 83% of clearly different pairs in the right order, where our bar is 85%. All ten that measure over 300 µΩ cm came out at 0.4 to 0.7 of that. Only one of the 93 held nitrogen, and none was a boride or phosphide of an early transition metal.", "at_300_k_microohm_cm": 154.0, "at_other_broadenings_microohm_cm": {"0.05 eV": 167.0, "0.2 eV": 152.0, "0.4 eV": 145.0}, "notes_on_the_results": {"cautions": ["Among the checked alloys that were calculated at 100 to 200 µΩ cm, one constant did as well as this method (22%), so a small difference from another such alloy may not be real."]}}, "density_of_states": {"method": "Our sums over the same levels, in r²SCAN without spin, by our plane-wave PAW DFT code, each broadened by exp(−x²/s²) with s = 0.15 eV, and counting both spins.", "known_error": "It wasn't checked against measurements. A measured Sommerfeld coefficient is larger than the bare one, by the electrons' coupling to vibrations and spins.", "at_the_fermi_level_per_ev_and_atom": 0.61}, "run_times": ["r²SCAN ground state and Kubo–Greenwood sums in our DFT code (100 atoms): 320 s on 16 vCPUs (AMD EPYC)."]}